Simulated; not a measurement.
{"formula": "La3MnAlS7", "space_group": "P6_3", "property": "relaxed structure and formation energy", "method": {"name": "r²SCAN", "program": "dft", "known_error": "On compounds other than oxides and halides in our tests, it missed measured formation enthalpies by 0.06 eV per atom and volumes by 1.6% on average. Its competing phases and elements may have used any of our builds. Put on one zero, their energies agreed within 0.13 meV per atom in nine of ten, but about one magnetic run in fifty ended in another state."}, "notes": ["A learned potential took the relaxation's first steps, and DFT finished it. No distortion of lower symmetry was looked for, except any that an order of spins or orbitals brings, so the crystal may be unstable against one.", "The hull is built from a list of measured and predicted phases of these elements, in the same method. Most of those were relaxed by a learned potential and then loosely by DFT, which in a few left the potential's cell as it was.", "In our tests the cohesive energies of 22 transition metals missed by 0.4 eV per atom on average, and a compound carries its elements' errors in proportion.", "A label such as S1 counts that element's sites, in the structure's order.", "Our list of phases has no other structure of this formula, so none was compared.", "r²SCAN can choose the wrong magnetic order, or give one to a crystal that really has none."], "caution": "Some of these results are doubtful; see the notes after them.", "values": {"formation_energy_eV_per_atom": -2.069, "energy_above_hull_meV_per_atom": 0, "cohesive_energy_eV_per_atom": 5.34, "band_gap_eV": 2.13, "gap_is_direct": false, "least_direct_gap_eV": 2.17, "density_g_per_cm3": 4.34, "volume_Å3_per_atom": 23.04, "magnetic_order": "antiferromagnetic", "kind_of_order_is_decided_in_this_method": true, "net_moment_μB_per_formula_unit": 0.0, "dimensions_of_bonding": 3, "is_polar": true, "nearest_neighbours_Å": {"Al–S": 2.22, "Mn–S": 2.56, "La–S": 2.87}, "neighbours": {"La": "8 S (7 at 2.87 to 3.07 and 1 at 3.51 Å)", "Mn": "6 S (3 at 2.56 and 3 at 2.61 Å) and 2 Mn at 3.03 Å [MnS₆ octahedron]", "Al": "4 S (1 at 2.22 and 3 at 2.25 Å) [AlS₄ tetrahedron, angles 106 to 113°]", "S1": "1 Al at 2.22 Å and 3 La at 2.95 Å", "S2": "2 Mn at 2.56 and 2.61 Å (72° apart) and 4 La (3 at 2.94 to 3.07 and 1 at 3.51 Å)", "S3": "1 Al at 2.25 Å and 3 La (1 at 2.87, 1 at 2.98 and 1 at 3.03 Å)"}, "shortest_distances_of_other_pairs_Å": {"La–Mn": 3.62, "La–Al": 3.67}, "lowest_mixture_of_other_formulas": [{"formula": "La9Al5S21", "space_group": "R3", "share_of_atoms": 0.583, "formation_energy_eV_per_atom": -2.112, "structure_is_from": "the Materials Project"}, {"formula": "La2S3", "space_group": "Pnma", "share_of_atoms": 0.25, "formation_energy_eV_per_atom": -2.517, "structure_is_from": "the Materials Project"}, {"formula": "MnS", "space_group": "F-43m", "share_of_atoms": 0.167, "formation_energy_eV_per_atom": -1.12, "structure_is_from": "the Materials Project"}], "energy_above_that_mixture_meV_per_atom": -21}, "structure": {"cell": {"a": 10.261, "c": 6.064}, "sites": [["La", "6c", 0.1377, 0.3749, 0], ["Mn", "2a", 0, 0, 0.2813], ["Al", "2b", "1/3", "2/3", 0.4198], ["S", "2b", "1/3", "2/3", 0.7851], ["S", "6c", 0.0869, 0.2331, 0.5393], ["S", "6c", 0.1033, 0.5843, 0.2739]], "relaxed_in": "r²SCAN", "before_relaxation": {"source": "a calculated one from the Materials Project", "space_group": "P6_3", "cell": {"a": 10.248, "c": 6.032}, "sites": [["La", "6c", 0.14, 0.3747, 0], ["Mn", "2a", 0, 0, 0.2603], ["Al", "2b", "1/3", "2/3", 0.4204], ["S", "2b", "1/3", "2/3", 0.7898], ["S", "6c", 0.0889, 0.2355, 0.5241], ["S", "6c", 0.1013, 0.5814, 0.2747]]}}, "notes_on_the_results": {"notes": ["Through its 8 S, La shares faces with 2 La and 2 Mn, edges with 4 La and 1 Al, and corners with 6 La, 2 Mn and 2 Al. Through its 6 S, Mn shares faces with 6 La and 2 Mn, and corners with 6 La. Through its 4 S, Al shares edges with 3 La, and corners with 6 La.", "The formation energy is relative to double hcp La, antiferromagnetic δ-Mn (lower in r²SCAN than its usual form), fcc Al and orthorhombic S₈.", "The MnS in the mixture lies 45 meV per atom below its usual form, which is in space group Fm-3m (COD 9008675).", "The relaxed crystal is itself among the listed phases, one from the Materials Project, and the Materials Project or the COD lists a sample in its space group.", "The band gap is indirect, from A to a point near k = (0.32, 0.32, 0.5). The least direct gap lies at a point near k = (0.25, 0.08, 0.43). Here k is in the reciprocal axes of the conventional cell.", "Without a U, the gap in r²SCAN of a compound with moments on an open d shell can be several times too narrow."]}, "run_times": {"relaxation_and_ground_state": ["The learned potential PET-OMat, first guess at the structure, which DFT may not use (24 atoms): 7 s on 4 vCPUs (AMD EPYC).", "r²SCAN single point, 2 runs (24 atoms, 36 k-points, spin-polarised): 33 s (light settings) and 36 s on 4 vCPUs (AMD EPYC).", "r²SCAN single point, 8 runs (spin-polarised): from 10 s (24 atoms, 36 k-points, light settings) to 44 s (48 atoms, 32 k-points, light settings) on 16 vCPUs (AMD EPYC), summing to 3.5 min.", "r²SCAN relaxation, 2 runs (24 atoms, 36 k-points, spin-polarised): 28 s (6 steps) and 38 s (7 steps) on 16 vCPUs (AMD EPYC).", "r²SCAN single point with band energies, 3 runs (24 atoms, 96 k-points, spin-polarised): from 46 s (bands at 32 k-points) to 57 s (bands at 30 k-points) on 16 vCPUs (AMD EPYC), summing to 2.6 min.", "Together these used 2.0 vCPU-hours."]}}